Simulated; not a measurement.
{"formula": "Sc3GeTe2", "space_group": "C2/c", "property": "relaxed structure and formation energy", "method": {"name": "r²SCAN", "program": "dft", "known_error": "On compounds other than oxides and halides in our tests, it missed measured formation enthalpies by 0.06 eV per atom and volumes by 1.6% on average. Its competing phases and elements may have used one too. Put on one zero, their energies agreed within 0.13 meV per atom in nine of ten, but about one magnetic run in fifty ended in another state."}, "notes": ["A learned potential took the relaxation's first steps, and DFT finished it. No distortion of lower symmetry was looked for, except any that an order of spins or orbitals brings, so the crystal may be unstable against one.", "The values with spin–orbit coupling rest on a further run, with no atom moved. All the others leave it out.", "The hull is built from a list of measured and predicted phases of these elements, in the same method. Most of those were relaxed by a learned potential and then loosely by DFT, which in a few left the potential's cell as it was.", "In our tests the cohesive energies of 22 transition metals missed by 0.4 eV per atom on average, and a compound carries its elements' errors in proportion.", "The states at the Fermi level are averaged over about 0.1 eV.", "A label such as Sc1 counts that element's sites, in the structure's order.", "The formation energy is relative to hcp Sc (ferromagnetic in r²SCAN, unlike the real metal; the moments lower that metal by about 40 meV per Sc atom), diamond Ge and trigonal Te."], "structure": {"cell": {"a": 7.136, "b": 12.201, "c": 7.039, "beta": 109.74}, "sites": [["Sc", "4c", 0.25, 0.25, 0], ["Sc", "8f", 0.2117, 0.072, 0.4942], ["Ge", "4e", 0, 0.9099, 0.25], ["Te", "4e", 0, 0.2587, 0.25], ["Te", "4e", 0, 0.5808, 0.25]], "relaxed_in": "r²SCAN", "before_relaxation": {"source": "a calculated one from the Alexandria database", "space_group": "C2/c", "cell": {"a": 7.142, "b": 12.218, "c": 7.042, "beta": 109.72}, "sites": [["Sc", "4c", 0.25, 0.25, 0], ["Sc", "8f", 0.2119, 0.0722, 0.4924], ["Ge", "4e", 0, 0.9091, 0.25], ["Te", "4e", 0, 0.2597, 0.25], ["Te", "4e", 0, 0.5804, 0.25]]}}, "values": {"formation_energy_eV_per_atom": -1.245, "energy_above_hull_meV_per_atom": 18, "cohesive_energy_eV_per_atom": 4.66, "band_gap_eV": 0.0, "states_at_fermi_level_per_eV_per_atom": 0.4, "unenhanced_sommerfeld_coefficient_mJ_per_K2_per_mol_of_atoms": 0.94, "density_g_per_cm3": 5.33, "volume_Å3_per_atom": 24.04, "magnetic_order": "none", "formation_energy_with_spin_orbit_eV_per_atom": -1.238, "band_gap_with_spin_orbit_eV": 0.0, "states_at_fermi_level_with_spin_orbit_per_eV_per_atom": 0.4, "dimensions_of_bonding": 3, "is_polar": false, "nearest_neighbours_Å": {"Sc–Ge": 2.72, "Sc–Te": 2.9}, "neighbours": {"Sc1": "2 Ge at 2.82 Å and 4 Te at 2.90 Å", "Sc2": "2 Ge at 2.72 Å, 4 Te at 2.91 to 3.10 Å and 1 Sc at 3.52 Å", "Ge": "6 Sc (4 at 2.72 and 2 at 2.82 Å) [octahedron, angles 81 to 95°]", "Te1": "6 Sc (2 at 2.90, 2 at 2.94 and 2 at 3.04 Å) [TeSc₆ octahedron, angles 79 to 96°]", "Te2": "6 Sc (2 at 2.90, 2 at 2.91 and 2 at 3.10 Å) [TeSc₆ octahedron, angles 82 to 100°]"}, "lowest_mixture_of_other_formulas": [{"formula": "Sc2GeTe", "space_group": "P6_3/mmc", "share_of_atoms": 0.444, "formation_energy_eV_per_atom": -1.204, "structure_is_by_analogy": true}, {"formula": "Sc5Te6", "space_group": "P-3m1", "share_of_atoms": 0.407, "formation_energy_eV_per_atom": -1.433, "structure_is_by_analogy": true}, {"formula": "Sc5Ge3", "space_group": "P6_3/mcm", "share_of_atoms": 0.148, "formation_energy_eV_per_atom": -0.919, "structure_is_from": "the Materials Project"}], "energy_above_that_mixture_meV_per_atom": 10}, "notes_on_the_results": {"notes": ["Through its 4 Te, Sc1 shares edges with 4 Sc, and corners with 12 Sc (Sc–Te–Sc 85 to 176°). Through its 4 Te, Sc2 shares edges with 5 Sc, and corners with 10 Sc (Sc–Te–Sc 79 to 176°). That count leaves out Ge.", "The crystal lies 18 meV per atom above another structure of this formula, one from Alexandria in space group Fddd. That structure has a formation energy of −1.263 eV per atom and 24.1 Å³ per atom, and is listed with 24 atoms in its primitive cell. On its own mesh of k-points, that structure's gap is zero in r²SCAN.", "No lower state came from starting with parallel spins."]}, "run_times": {"relaxation_and_ground_state": ["The learned potential PET-MAD, first guess at the structure, which DFT may not use (12 atoms): 9 s on 4 vCPUs (Intel Xeon).", "r²SCAN single point, 2 runs (12 atoms): 15 s (5×5×5 k-mesh, light settings) and 23 s (36 k-points, spin-polarised) on 4 vCPUs (AMD EPYC).", "r²SCAN single point, 3 runs (12 atoms): from 11 s to 16 s (both of those: 5×5×5 k-mesh, spin-polarised, light settings) on 16 vCPUs (AMD EPYC), summing to 43 s.", "r²SCAN relaxation (12 atoms, 135 k-points, 5 steps): 17 s on 16 vCPUs (AMD EPYC).", "r²SCAN single point with band energies (12 atoms, 180 k-points, bands at 230 k-points): 27 s on 16 vCPUs (AMD EPYC).", "r²SCAN single point with density of states (12 atoms, 4×4×4 k-mesh, 8×8×8 k-mesh for the density of states): 16 s on 16 vCPUs (AMD EPYC).", "r²SCAN+SOC single point with density of states (12 atoms, 4×4×4 k-mesh, 8×8×8 k-mesh for the density of states): 72 s on 16 vCPUs (AMD EPYC).", "Together these used 50 vCPU-minutes."]}}